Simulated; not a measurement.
{"formula": "MgMo2O7", "space_group": "P2_1/c", "property": "electric field gradients and quadrupole couplings", "method": {"name": "r²SCAN", "program": "dft", "known_error": "In our tests on 74 crystals, 83 quadrupole couplings of various elements lay typically 10% from the measured ones, and within 25% four times in five, though small ones can be far off."}, "notes": ["The gradients are for atoms at rest. Vzz is the tensor's principal value of largest size. A coupling is the size of eQVzz/h, for the isotope's tabulated quadrupole moment Q (Stone, IAEA, INDC(NDS)-0833, 2021). A site's number counts its element's sites in the structure's order.", "The remaining notes are on the crystal's structure and ground state.", "In a wide-gap oxide of Ti, V, Nb, Ta, Mo or W, the gap in r²SCAN is typically 0 to 15% below the measured edge of absorption, by our tests."], "caution": "Some of these results are doubtful; see the notes after them.", "structure": {"cell": {"a": 8.139, "b": 5.707, "c": 15.036, "beta": 114.98}, "sites": [["Mg", "4e", 0.0145, 0.1273, 0.4101], ["Mo", "4e", 0.2468, 0.6262, 0.3633], ["Mo", "4e", 0.2915, 0.134, 0.1276], ["O", "4e", 0.1103, 0.6134, 0.2388], ["O", "4e", 0.1391, 0.1342, 0.565], ["O", "4e", 0.1769, 0.6303, 0.5966], ["O", "4e", 0.1945, 0.1085, 0.9217], ["O", "4e", 0.1975, 0.619, 0.9089], ["O", "4e", 0.3533, 0.1753, 0.2495], ["O", "4e", 0.4928, 0.6274, 0.3908]], "relaxed_in": "r²SCAN", "starting_structure": "a measured one from the Crystallography Open Database"}, "values": {"sites": {"Mg": {"Vzz_1e21_V_per_m2": -0.175, "asymmetry": 0.41, "Vzz_axis": "at 74° to its shortest bond (to O)", "isotope": "25Mg", "quadrupole_coupling_size_MHz": 0.842, "highest_NQR_line_MHz": 0.245}, "Mo1": {"Vzz_1e21_V_per_m2": 1.79, "asymmetry": 0.6, "isotope": "95Mo", "quadrupole_coupling_size_MHz": 0.954, "highest_NQR_line_MHz": 0.27}, "Mo2": {"Vzz_1e21_V_per_m2": 4.84, "asymmetry": 0.84, "isotope": "95Mo", "quadrupole_coupling_size_MHz": 2.57, "highest_NQR_line_MHz": 0.699}, "O1": {"Vzz_1e21_V_per_m2": -2.4, "asymmetry": 0.72, "isotope": "17O", "quadrupole_coupling_size_MHz": 1.49, "highest_NQR_line_MHz": 0.411}, "O2": {"Vzz_1e21_V_per_m2": 3.12, "asymmetry": 0.79, "isotope": "17O", "quadrupole_coupling_size_MHz": 1.93, "highest_NQR_line_MHz": 0.528}, "O3": {"Vzz_1e21_V_per_m2": -3.39, "asymmetry": 0.43, "isotope": "17O", "quadrupole_coupling_size_MHz": 2.1, "highest_NQR_line_MHz": 0.609}, "O4": {"Vzz_1e21_V_per_m2": 2.62, "asymmetry": 0.93, "isotope": "17O", "quadrupole_coupling_size_MHz": 1.62, "highest_NQR_line_MHz": 0.435}, "O5": {"Vzz_1e21_V_per_m2": -2.85, "asymmetry": 0.61, "isotope": "17O", "quadrupole_coupling_size_MHz": 1.76, "highest_NQR_line_MHz": 0.497}, "O6": {"Vzz_1e21_V_per_m2": 2.16, "asymmetry": 0.92, "isotope": "17O", "quadrupole_coupling_size_MHz": 1.34, "highest_NQR_line_MHz": 0.359}, "O7": {"Vzz_1e21_V_per_m2": 6.18, "asymmetry": 0.1, "isotope": "17O", "quadrupole_coupling_size_MHz": 3.83, "highest_NQR_line_MHz": 1.15}}}, "ground_state": {"method": "r²SCAN", "program": "dft", "energy_above_hull_meV_per_atom": 6, "magnetic_order": "none"}, "notes_on_the_results": {"notes": ["Where the asymmetry is near 1, Vzz's sign and axis say little."]}, "run_times": {"this_property": ["r²SCAN single point with electric field gradients (40 atoms, 72 k-points): 23 s on 16 vCPUs (AMD EPYC)."]}}